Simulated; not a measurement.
{"material": "amorphous SiO₂/largely crystalline HfO₂ with an oxide layer of 50% Lu and 50% Pa", "family": "dipole layers between amorphous silica and largely crystalline hafnia", "design": {"dopant": "Lu", "codopant": "Pa", "share": 50}, "added_cations_1e14_per_cm2": {"Lu": 3.63, "Pa": 3.63}, "method": "Learned potentials made this structure. NEP89 quenched the two films, and PET-MAD relaxed them, and then, with every mass set to 25 u, melted the middle of the stack at 5000 K, held it at 3200 K for 4.5 ps, cooled it to 1400 K in 9 ps and then to 100 K, and relaxed it. r²SCAN at 500 eV (PAW, Γ point, dipole correction) then relaxed it for up to 12 steps, towards 0.12 eV/Å. Atoms tagged 0 stayed where the potentials put them, and those tagged 2 moved as one body. The undoped stacks' and crystalline oxides' values were calculated beforehand in the DFT code, with the same PAW files. A threshold shift is the vacuum step of a blank, which is the same stack with a layer of HfO₂, less this stack's.", "check_against_measurements": "This method missed its check: for six elements, differences between mean shifts were 0.32 V off, where 0.25 was allowed and predicting no change gives 0.44. That supports a large change's direction, and not its size. The other quantities are unchecked. No measured shift was compared for Lu. No measured shift was compared for Pa.", "limits": "There is no silicon channel, gate metal or fixed charge, and the layer was put at the interface by hand. The potentials have no explicit long-range electrostatics. PET-MAD's energies favour large dipoles more than r²SCAN's do, so it probably exaggerates differences between layers. The slab's free faces can set its gap. The melt's height is fixed by an assumed volume for each oxide, which the added thickness mostly repeats.", "note": "This is one small glass. Its step scatters from glass to glass by 0.6 to 1.2 V, depending on the layer, so only the mean of many is a prediction. A state's shares are as the DFT code divides it among the atoms, and another division would give other shares.", "zero_of_the_shifts": "The blank only adds HfO₂ to HfO₂, which should shift nothing, yet its vacuum step lies 0.26 ± 0.05 V from that of the stack with no layer, for an unknown cause. So the zero of these shifts is unsure by about that much, and those from the blank were mostly more negative than the measured ones.", "threshold_shift_of_all_cells_V": {"mean": 0.011, "standard_error": 0.061, "cells": 128, "mean_from_the_stack_with_no_layer": 0.276}, "r2SCAN": {"vacuum_step_hafnia_less_silica_eV": 0.366, "slab_gap_eV": 2.247, "highest_filled_state_shares": {"Si": 0.0, "O": 0.95, "Hf": 0.05, "Lu": 0.0, "Pa": 0.0}, "lowest_empty_state_shares": {"Si": 0.0, "O": 0.11, "Hf": 0.0, "Lu": 0.01, "Pa": 0.87}, "threshold_shift_V": -0.762, "largest_force_left_eV_per_angstrom": 0.083, "dopants": {"Lu": {"effective_coordination_number": 5.8, "oxygen_bond_angstrom": 2.229, "share_of_its_oxygens_on_Si": 0.68, "share_of_its_oxygens_on_Hf": 0.36}, "Pa": {"effective_coordination_number": 5.12, "oxygen_bond_angstrom": 2.17, "share_of_its_oxygens_on_Si": 0.57, "share_of_its_oxygens_on_Hf": 0.33}}, "Si_O_Si_bridges": 37, "oxygens_on_one_Si": 22, "O_O_bonds": 0}, "structure_from_the_learned_potentials": {"cell_angstrom": [10.5, 10.5, 30.0], "elements": "Si O O Si Si Si Si O O Si Si O Si O O O O O O Si O O Si O O O O Si O Si O Si O O O O O O Si O O O Si O Si O Si Si O Si O Si Si O O Si O O O O O O O Si O Si O O O O O O O O O O Hf O O O O O O Hf Hf O Hf Hf Hf Hf O Hf O O Hf Hf Hf O O O O O O Hf Hf O O O O O O O Hf O O Hf O O O O O Hf O Hf O O O O O O O Hf O Hf O Hf Hf O O O Hf O Hf Hf Lu O Lu Lu Pa Lu O O O O Pa Pa O O O O O O Pa O O O O O", "tags": "111001111100101010001101100110101000101010111000011100101001101101110101111211211211111112111211211121221121112122111221211122121221121121112211111111111111111111111111", "positions_angstrom": [[4.728, 1.566, 13.685], [4.069, 4.576, 10.371], [0.613, 8.293, 12.145], [3.596, 3.694, 6.416], [5.059, 10.08, 8.236], [8.914, 3.371, 11.66], [3.389, 6.285, 14.047], [1.384, 1.656, 11.595], [9.003, 9.858, 12.915], [7.458, 0.771, 16.486], [6.963, 6.134, 8.003], [6.933, 4.547, 8.294], [1.392, 8.506, 13.576], [4.485, 0.013, 5.025], [9.103, 1.738, 11.719], [4.47, 0.942, 7.54], [3.968, 1.618, 12.272], [0.477, 1.61, 7.683], [4.698, 9.013, 7.088], [1.615, 8.083, 6.875], [0.036, 10.354, 16.649], [10.217, 5.788, 9.142], [4.222, 6.594, 6.369], [1.737, 5.651, 10.755], [10.316, 4.011, 11.187], [10.227, 4.294, 7.025], [6.672, 10.283, 8.402], [2.867, 1.226, 11.178], [9.012, 3.662, 17.832], [5.058, 1.201, 6.022], [2.242, 3.111, 15.685], [3.952, 9.093, 5.624], [10.088, 10.434, 9.535], [4.401, 7.62, 5.088], [2.312, 8.982, 5.666], [0.42, 6.954, 6.802], [7.535, 7.551, 14.44], [8.428, 6.353, 7.301], [4.232, 3.251, 9.451], [5.656, 6.439, 7.111], [10.225, 7.44, 18.004], [4.059, 3.789, 7.963], [3.296, 5.795, 11.106], [3.278, 1.998, 9.833], [7.147, 3.237, 9.17], [4.502, 2.638, 5.572], [7.608, 0.792, 7.503], [0.862, 3.185, 7.5], [8.03, 2.126, 8.375], [7.178, 6.831, 11.044], [0.344, 7.902, 14.68], [0.633, 4.772, 10.016], [9.959, 5.845, 7.541], [2.048, 3.235, 6.4], [8.576, 6.22, 11.597], [10.395, 0.1, 7.937], [6.975, 6.954, 9.416], [1.39, 3.783, 8.927], [3.802, 5.15, 5.767], [4.619, 9.523, 9.653], [2.659, 10.071, 11.028], [8.996, 0.065, 7.074], [4.951, 6.322, 14.438], [3.889, 8.941, 10.959], [0.916, 9.347, 7.676], [1.444, 4.529, 15.852], [5.718, 2.634, 9.618], [7.835, 3.712, 10.526], [6.688, 1.162, 6.187], [3.447, 5.394, 12.686], [2.917, 7.122, 7.284], [5.939, 6.044, 11.688], [6.148, 0.761, 13.435], [8.087, 6.011, 17.041], [6.376, 1.273, 19.871], [6.725, 0.327, 24.975], [6.303, 6.577, 16.11], [6.994, 4.984, 15.055], [8.655, 6.104, 23.334], [9.474, 2.443, 19.963], [0.989, 8.109, 20.744], [9.919, 4.063, 22.593], [7.813, 10.24, 15.303], [7.569, 2.695, 19.108], [8.559, 4.204, 15.98], [1.275, 5.011, 17.4], [2.705, 1.754, 19.348], [5.244, 7.162, 20.439], [0.154, 2.422, 21.711], [5.252, 5.904, 23.844], [8.967, 7.508, 21.077], [5.659, 2.246, 21.835], [8.219, 0.828, 17.966], [3.565, 9.495, 23.802], [7.084, 9.895, 19.768], [10.295, 6.048, 21.946], [7.591, 7.682, 22.628], [3.992, 5.468, 20.272], [8.16, 3.602, 13.096], [6.425, 3.724, 20.34], [6.637, 4.905, 24.818], [7.871, 2.221, 15.755], [0.357, 7.605, 23.098], [5.485, 9.946, 23.784], [2.559, 8.859, 19.927], [6.548, 8.564, 21.128], [7.399, 2.77, 22.885], [6.078, 6.278, 22.048], [3.819, 0.946, 14.875], [5.108, 9.0, 19.078], [1.977, 2.567, 22.719], [3.344, 0.103, 20.668], [2.729, 0.639, 22.547], [6.05, 7.974, 23.954], [4.712, 9.138, 12.33], [8.477, 6.836, 18.94], [3.625, 7.902, 21.457], [6.37, 0.359, 22.167], [4.611, 4.191, 22.821], [6.568, 6.167, 19.306], [3.498, 6.635, 24.346], [2.994, 4.232, 21.721], [2.816, 7.755, 13.68], [4.385, 9.508, 17.254], [8.533, 9.361, 23.246], [9.877, 0.895, 22.69], [9.096, 10.125, 20.266], [8.889, 2.491, 24.924], [7.266, 8.322, 11.816], [1.825, 5.73, 22.312], [4.445, 1.381, 23.371], [10.231, 0.563, 18.785], [4.977, 5.724, 17.228], [8.167, 1.02, 23.805], [10.406, 4.494, 15.284], [10.183, 9.321, 21.939], [8.291, 4.146, 24.019], [9.873, 5.422, 19.924], [1.03, 0.936, 20.538], [3.93, 2.574, 20.783], [2.448, 7.762, 23.102], [1.443, 9.694, 22.85], [0.269, 4.011, 18.79], [5.104, 4.544, 18.83], [9.195, 7.598, 13.016], [2.365, 5.69, 15.148], [6.083, 4.654, 13.223], [8.343, 1.352, 13.794], [0.025, 0.025, 11.607], [4.546, 2.404, 16.518], [1.491, 10.124, 13.639], [5.098, 3.032, 14.257], [5.871, 0.602, 16.85], [3.563, 7.373, 10.762], [6.301, 9.014, 13.711], [1.097, 8.243, 16.907], [3.632, 3.293, 18.259], [0.955, 2.079, 18.079], [2.573, 9.397, 16.042], [3.444, 0.779, 17.699], [7.726, 8.569, 18.433], [10.414, 1.65, 14.39], [1.433, 0.992, 15.471], [3.005, 7.992, 18.141], [6.294, 3.29, 17.648], [1.252, 9.777, 18.663], [5.457, 8.507, 15.866], [1.525, 3.535, 20.296]]}, "structure_after_r2SCAN": {"cell_angstrom": [10.5, 10.5, 30.0], "elements": "Si O O Si Si Si Si O O Si Si O Si O O O O O O Si O O Si O O O O Si O Si O Si O O O O O O Si O O O Si O Si O Si Si O Si O Si Si O O Si O O O O O O O Si O Si O O O O O O O O O O Hf O O O O O O Hf Hf O Hf Hf Hf Hf O Hf O O Hf Hf Hf O O O O O O Hf Hf O O O O O O O Hf O O Hf O O O O O Hf O Hf O O O O O O O Hf O Hf O Hf Hf O O O Hf O Hf Hf Lu O Lu Lu Pa Lu O O O O Pa Pa O O O O O O Pa O O O O O", "tags": "111001111100101010001101100110101000101010111000011100101001101101110101111211211211111112111211211121221121112122111221211122121221121121112211111111111111111111111111", "positions_angstrom": [[4.715, 1.646, 13.693], [4.055, 4.573, 10.368], [0.568, 8.363, 12.137], [3.596, 3.694, 6.416], [5.059, 10.08, 8.236], [8.954, 3.426, 11.656], [3.387, 6.358, 14.016], [1.381, 1.679, 11.574], [8.934, 9.911, 12.899], [7.443, 0.899, 16.504], [6.963, 6.134, 8.003], [6.933, 4.547, 8.294], [1.359, 8.559, 13.575], [4.485, 0.013, 5.025], [9.178, 1.793, 11.743], [4.47, 0.942, 7.54], [3.955, 1.685, 12.277], [0.477, 1.61, 7.683], [4.698, 9.013, 7.088], [1.615, 8.083, 6.875], [0.074, 10.417, 16.623], [10.215, 5.793, 9.139], [4.222, 6.594, 6.369], [1.77, 5.715, 10.698], [10.363, 4.077, 11.217], [10.227, 4.294, 7.025], [6.672, 10.283, 8.402], [2.873, 1.253, 11.178], [9.027, 3.77, 17.831], [5.058, 1.201, 6.022], [2.207, 3.183, 15.685], [3.952, 9.093, 5.624], [10.126, 10.458, 9.551], [4.401, 7.62, 5.088], [2.312, 8.982, 5.666], [0.42, 6.954, 6.802], [7.532, 7.649, 14.459], [8.428, 6.353, 7.301], [4.24, 3.258, 9.452], [5.656, 6.439, 7.111], [10.191, 7.454, 17.949], [4.059, 3.789, 7.963], [3.325, 5.825, 11.092], [3.293, 1.994, 9.822], [7.159, 3.242, 9.169], [4.502, 2.638, 5.572], [7.608, 0.792, 7.503], [0.862, 3.185, 7.5], [8.03, 2.126, 8.375], [7.154, 6.829, 11.041], [0.334, 7.927, 14.672], [0.662, 4.804, 10.008], [9.959, 5.845, 7.541], [2.048, 3.235, 6.4], [8.554, 6.234, 11.621], [10.395, 0.1, 7.937], [6.992, 6.97, 9.408], [1.39, 3.783, 8.927], [3.802, 5.15, 5.767], [4.616, 9.551, 9.662], [2.664, 10.1, 11.05], [8.996, 0.065, 7.074], [4.951, 6.437, 14.392], [3.909, 8.981, 10.989], [0.916, 9.347, 7.676], [1.432, 4.621, 15.838], [5.732, 2.648, 9.634], [7.906, 3.714, 10.488], [6.688, 1.162, 6.187], [3.423, 5.434, 12.676], [2.917, 7.122, 7.284], [5.921, 5.983, 11.604], [6.148, 0.872, 13.44], [8.04, 6.104, 17.058], [6.395, 1.422, 19.894], [6.732, 0.453, 24.98], [6.287, 6.673, 16.107], [6.989, 5.077, 15.054], [8.662, 6.229, 23.34], [9.484, 2.576, 19.974], [0.986, 8.193, 20.778], [9.926, 4.189, 22.599], [7.783, 10.355, 15.32], [7.576, 2.838, 19.126], [8.55, 4.33, 16.012], [1.276, 5.101, 17.384], [2.709, 1.892, 19.351], [5.243, 7.292, 20.465], [0.161, 2.552, 21.729], [5.26, 6.029, 23.85], [8.962, 7.629, 21.079], [5.668, 2.382, 21.848], [8.227, 0.962, 17.962], [3.572, 9.62, 23.808], [7.061, 10.028, 19.802], [10.303, 6.177, 21.959], [7.598, 7.807, 22.634], [3.999, 5.583, 20.279], [8.161, 3.639, 13.074], [6.44, 3.882, 20.334], [6.644, 5.03, 24.824], [7.852, 2.337, 15.751], [0.364, 7.73, 23.104], [5.492, 10.072, 23.79], [2.526, 8.982, 19.945], [6.538, 8.696, 21.146], [7.406, 2.896, 22.89], [6.083, 6.404, 22.049], [3.817, 1.002, 14.879], [5.134, 9.138, 19.046], [1.984, 2.692, 22.725], [3.329, 0.219, 20.651], [2.736, 0.764, 22.553], [6.058, 8.1, 23.96], [4.723, 9.213, 12.362], [8.472, 6.966, 18.971], [3.618, 8.032, 21.45], [6.377, 0.485, 22.173], [4.618, 4.316, 22.827], [6.534, 6.323, 19.268], [3.506, 6.76, 24.352], [3.002, 4.358, 21.728], [2.784, 7.813, 13.624], [4.362, 9.618, 17.243], [8.541, 9.486, 23.251], [9.885, 1.021, 22.695], [9.076, 10.272, 20.302], [8.897, 2.616, 24.93], [7.191, 8.294, 11.86], [1.833, 5.855, 22.318], [4.452, 1.506, 23.376], [10.213, 0.682, 18.818], [4.941, 5.81, 17.184], [8.174, 1.145, 23.811], [10.393, 4.608, 15.267], [10.184, 9.454, 21.964], [8.298, 4.272, 24.025], [9.872, 5.535, 19.927], [1.027, 1.055, 20.527], [3.932, 2.682, 20.804], [2.456, 7.888, 23.108], [1.451, 9.819, 22.856], [0.268, 4.131, 18.803], [5.115, 4.684, 18.828], [9.17, 7.644, 13.027], [2.38, 5.755, 15.126], [6.094, 4.703, 13.236], [8.386, 1.442, 13.82], [0.023, 0.077, 11.635], [4.548, 2.532, 16.534], [1.432, 10.18, 13.632], [5.053, 3.119, 14.264], [5.858, 0.727, 16.866], [3.61, 7.408, 10.772], [6.341, 9.143, 13.744], [1.072, 8.322, 16.932], [3.653, 3.398, 18.273], [0.949, 2.168, 18.072], [2.524, 9.475, 16.028], [3.393, 0.885, 17.67], [7.774, 8.712, 18.478], [10.445, 1.709, 14.415], [1.467, 1.058, 15.516], [2.994, 8.138, 18.155], [6.306, 3.423, 17.649], [1.134, 9.784, 18.688], [5.449, 8.626, 15.841], [1.542, 3.64, 20.288]]}, "run_times": ["melt and quench of 2 cells with the learned potential PET-MAD, 64 runs (168 atoms): 2,762 to 5,632 s each on 4 vCPUs (AMD EPYC, Intel Xeon).", "r²SCAN relaxation, 128 runs (168 atoms): 359 to 2,607 s each on 16 vCPUs (AMD EPYC, Intel Xeon).", "HSE06 single point, 4 runs (168 atoms): 468 to 1,078 s each on 16 vCPUs (AMD EPYC, Intel Xeon)."]}